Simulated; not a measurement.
{"material": "amorphous Ga₂₀Ge₁₈S₆₂", "nominal_atomic_percent": {"Ga": 20.0, "Ge": 18.0, "S": 62.0}, "how_its_cells_were_made": "A learned potential (a NEP) cooled 6 melts of about 100 atoms (starting temperature 1200 K) at 0.7 K/ps, under 0.3 GPa, and another, PET-MAD, annealed them. VASP, in r²SCAN+rVV10 without spin, then relaxed each glass's atoms and volume at 0 K. The melts were cooled under a load, which was chosen to bring six trial glasses near their measured densities. So fast a quench leaves more disorder than a real glass has, and the composition may really crystallise or unmix.", "cell": "Number 2 of 6. One cell's values scatter about the glass's.", "atoms_in_the_cell": {"Ga": 20, "Ge": 18, "S": 62}, "structure": {"method": "A learned potential's quench, last relaxed in r²SCAN+rVV10 by our DFT code.", "cubic_cell_side_angstrom": 13.635, "positions_angstrom": {"Ga": [[8.02, 4.74, 7.6], [13.55, 1.79, 4.36], [12.46, 6.13, 6.95], [2.35, 7.16, 5.71], [6.26, 2.3, 2.56], [10.96, 2.72, 7.1], [4.15, 7.87, 0.62], [5.29, 3.27, 9.46], [8.32, 1.3, 8.08], [6.65, 5.67, 1.6], [2.06, 0.84, 7.8], [3.08, 5.32, 11.24], [11.39, 9.68, 12.76], [1.84, 8.36, 9.12], [9.24, 4.1, 1.31], [0.4, 0.55, 12.77], [4.29, 11.16, 2.6], [10.26, 3.67, 9.99], [1.06, 8.46, 11.92], [10.33, 10.7, 2.28]], "Ge": [[5.07, 6.66, 7.89], [7.83, 2.66, 12.57], [11.54, 2.15, 12.96], [11.75, 8.61, 9.57], [8.48, 7.96, 8.14], [10.09, 7.41, 1.38], [5.79, 12.95, 10.8], [7.0, 9.3, 1.62], [12.62, 12.07, 4.51], [4.48, 12.42, 6.46], [7.54, 11.45, 7.84], [0.24, 5.35, 4.45], [3.69, 1.04, 4.62], [13.61, 10.82, 1.25], [6.27, 0.08, 0.69], [3.35, 11.27, 13.04], [1.68, 2.38, 10.34], [13.57, 9.97, 6.37]], "S": [[0.52, 3.62, 3.18], [4.53, 6.1, 1.95], [3.05, 12.5, 8.11], [5.68, 4.5, 7.49], [3.25, 12.33, 4.47], [7.48, 11.53, 10.02], [1.91, 1.81, 5.73], [11.7, 1.41, 5.51], [4.18, 12.89, 1.09], [9.61, 1.93, 0.65], [12.03, 0.45, 11.67], [8.38, 10.9, 1.16], [10.47, 12.06, 4.07], [11.47, 11.57, 0.43], [7.6, 4.07, 3.06], [13.34, 2.15, 0.59], [11.69, 10.5, 10.62], [13.56, 7.29, 10.11], [1.04, 11.97, 13.16], [13.63, 10.05, 4.18], [11.74, 5.76, 4.89], [8.0, 7.42, 2.46], [8.34, 13.15, 6.72], [10.38, 1.55, 9.08], [6.45, 7.89, 9.15], [11.87, 4.41, 8.32], [2.06, 9.97, 10.6], [1.08, 5.44, 6.64], [3.19, 2.72, 8.71], [1.96, 9.18, 6.97], [6.59, 1.41, 9.55], [9.97, 7.29, 9.74], [5.85, 9.85, 3.45], [9.09, 9.93, 7.32], [0.15, 13.47, 3.23], [4.05, 2.54, 3.11], [7.84, 5.04, 13.37], [13.31, 8.69, 0.02], [5.37, 0.79, 6.03], [1.46, 7.05, 3.66], [9.81, 8.07, 12.93], [0.25, 1.28, 9.01], [11.19, 8.67, 2.78], [8.28, 4.65, 9.81], [3.14, 6.45, 9.06], [7.13, 0.22, 2.72], [12.01, 8.47, 7.27], [8.68, 2.93, 6.42], [11.16, 4.11, 11.97], [5.83, 2.26, 0.24], [8.54, 6.58, 6.43], [5.71, 10.64, 6.77], [1.07, 4.33, 11.14], [2.56, 6.92, 12.81], [4.6, 7.27, 5.83], [7.39, 13.06, 12.57], [5.97, 8.86, 13.35], [10.98, 5.41, 1.72], [2.45, 1.04, 11.89], [5.12, 4.46, 11.33], [2.88, 9.76, 1.35], [12.94, 12.04, 6.8]]}}, "density": {"method": "The volume that VASP's r²SCAN+rVV10 gave after the learned potential's quench.", "known_error": "It was about 4% under the measured density in 32 chalcogenide glasses and films.", "g_per_cm3": 3.07}, "thermal_conductivity": {"method": "Calculated by the harmonic theory of Allen and Feldman, in r²SCAN+rVV10 without spin, by our plane-wave PAW DFT code. That relaxed the cell's atoms again at its volume, to 0.003 eV/Å, and found its force constants by perturbation theory, at 420 eV and Γ. They were interpolated to 4×4×4 wavevectors, with the long-ranged forces of the Born charges. A mode's diffusivity sums its couplings to the others by the heat flux, and we gave that sum's delta function a Gaussian's standard deviation of 0.63 meV, which is four spacings of the lower half of the modes. The modes have Bose–Einstein statistics, and the structure is frozen at every temperature. Anharmonicity, the long free paths of sound waves, any electrons' heat and a film's interfaces are left out.", "known_error": "It usually reads low, and it failed its check on changes. For about 35 chalcogenide glasses and films at room temperature, it gave a median of about 0.75 of the measured value, and 0.6 to 1.15 for eight in ten. Most bulk selenides read about 0.7, as did Ge₂Sb₂Te₅, the best-measured film, while one laboratory's films and two Te-rich glasses mostly read high. It followed the changes among bulk Ge–Ga–Se glasses, but among like tellurides it did worse than assuming none. Other temperatures are unchecked, and many such glasses soften or crystallise below 600 K.", "at_300_k_w_per_m_k": 0.254, "along_x_y_and_z_at_300_k_w_per_m_k": [0.259, 0.294, 0.209], "by_temperature_w_per_m_k": {"100 K": 0.196, "150 K": 0.224, "200 K": 0.239, "250 K": 0.249, "300 K": 0.254, "400 K": 0.26, "500 K": 0.263, "600 K": 0.265}}, "dielectric_response": {"method": "Perturbation theory in r²SCAN+rVV10 by our DFT code, on one shifted k-point, with the ions' part from the harmonic modes at Γ. One soft mode can dominate that part in a cell.", "known_error": "These weren't checked against measurements, and defect levels in a quenched cell's gap can inflate them. In 99 chalcogenide cells the electronic constant was a median 6% above that of a method in VASP, and the static one 9%.", "electronic_dielectric_constant": 5.11, "static_dielectric_constant": 8.55, "mean_born_charges_e": {"Ga": 2.47, "Ge": 2.58, "S": -1.55}}, "run_times": ["r²SCAN+rVV10 relaxation, perturbation theory with a field and Allen–Feldman sums in our DFT code (100 atoms): 1,604 s on 16 vCPUs (AMD EPYC)."]}